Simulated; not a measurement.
{"formula": "Ce2AlTaN5", "space_group": "Cmc2_1", "property": "altermagnetism and spin splitting", "method": {"name": "r²SCAN", "program": "The DFT code and BoltzTraP2 26.3.1", "known_error": "Its classing of a given order agreed with a second analysis for all 137 antiferromagnets in our tests, and r²SCAN overstated the largest splitting by 40% in the one metal that we set against photoemission (Yang et al., arXiv:2405.12575)."}, "notes": ["The remaining notes are on the crystal's structure and ground state.", "r²SCAN leaves the 4f electron of trivalent Ce at the Fermi level, which can make an insulator a metal. A partly filled 4f shell has several states in r²SCAN, and a calculation can end in one that is up to 0.1 eV per atom above the lowest.", "r²SCAN can give a metal moments that are too large, or that the real one lacks, and can choose the wrong order."], "caution": "The crystal's structure or ground state is in some doubt; see the notes after the results.", "values": {"is_altermagnet": true, "largest_spin_moment_within_a_sphere_μB": 0.4, "wave_type": "d", "mean_splitting_in_the_top_1_eV_of_filled_states_eV": 0.003, "mean_splitting_in_the_bottom_1_eV_of_empty_states_eV": 0.005, "largest_splitting_in_those_filled_states_eV": 0.014, "largest_spin_polarisation_of_a_current_percent": null, "is_clearly_below_other_sorts_of_order": false, "best_other_order_less_best_altermagnet_meV_per_magnetic_atom": -2.7}, "structure": {"cell": {"a": 3.255, "b": 13.488, "c": 10.175}, "sites": [["Ce", "4a", 0, 0.1165, 0], ["Ce", "4a", 0, 0.1321, 0.4155], ["Al", "4a", 0, 0.4887, 0.2266], ["Ta", "4a", 0, 0.2164, 0.6992], ["N", "4a", 0, 0.058, 0.6641], ["N", "4a", 0, 0.2843, 0.0586], ["N", "4a", 0, 0.2972, 0.3337], ["N", "4a", 0, 0.3659, 0.6961], ["N", "4a", 0, 0.497, 0.9135]], "relaxed_in": "r²SCAN", "starting_structure": "a calculated one from the Alexandria database"}, "ground_state": {"method": "r²SCAN", "program": "dft", "energy_above_hull_meV_per_atom": 67, "magnetic_order": "antiferromagnetic", "kind_of_order_is_decided_in_this_method": false}, "notes_on_the_results": {"notes": ["In the calculated order, spins are parallel out to 3.26 Å, and opposed in all of the Ce1–Ce1 pairs at 5.98 Å and in all at 6.44 Å. An element's sites are numbered as they come in the structure. The real crystal's pattern can be another.", "It is an altermagnet, of d-wave type. No translation or inversion takes one spin's atoms to the other's, but a twofold screw rotation does. So the two spins' bands are split, with a sign that changes across two surfaces through Γ. Of the orders that were searched, the best that isn't an altermagnet lies within 4 meV per magnetic atom of it, which is too close to rank. That compares the best order of each sort on the structure and k-points of the search's rougher runs, and so leaves out what each gains by relaxing. The two oppose about the same shares of the near pairs of spins, so a list of orders by those shares may show them as one. An order that alternates from cell to cell is no altermagnet. For each of the 5 distinct ways to double the cell, the one that is most like this order was also run, with no atom moved from this order's own relaxed structure. The lowest of those, which alternates across the (001) planes, lies within 4 meV per magnetic atom of it, which is too close to rank. The energy that is given for the best other order counts the lowest of the doubled cells too.", "The splittings leave out spin–orbit coupling, and are between each band and the same band of the other spin at its k-point. A mean splitting is over a mesh of 1,009 k-points that is skewed to keep off the planes where symmetry allows no splitting. The largest splitting found in the top 1 eV of the filled states is 0.014 eV, between −0.14 and −0.13 eV from the Fermi level, at a point near k = (0.12, 0.38, 0.3). Bands are paired in order of energy, which understates a splitting where they cross. By BoltzTraP2, at 300 K and with one relaxation time for both spins, a current is polarised by 3% at most, which is less than the k-mesh resolves. Here k is in the reciprocal axes of the conventional cell.", "The remaining notes are on the crystal's structure and ground state.", "The magnetic order is undecided, since the lowest states are too close to rank with confidence."]}, "run_times": {"this_property": ["r²SCAN single point with band energies, 2 runs (18 atoms, 416 k-points, bands at 252 k-points, spin-polarised): 2.8 to 3.1 min each on 16 vCPUs (Intel Xeon).", "BoltzTraP2, band interpolation and Boltzmann transport for one spin (18 atoms, 13 bands, 482 irreducible k-points): 4 s on 16 vCPUs (AMD EPYC).", "r²SCAN single point, 6 runs (spin-polarised): from 55 s (18 atoms, 192 k-points) to 2.5 min (36 atoms, 96 k-points) on 16 vCPUs, summing to 9.4 min.", "Together these used 4.1 vCPU-hours."]}}